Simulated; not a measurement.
{"formula": "Cu2HgSnTe3Se", "space_group": "Cm", "property": "band gap", "method": {"name": "HSE06, without phonons or spin–orbit coupling, but for the values that name the coupling", "program": "dft", "known_error": "In our tests on 80 compounds of Cu or Ag, HSE06 missed the measured gap by 0.35 eV on average, and was usually too narrow."}, "notes": ["HSE06's band edges were sought on its k-mesh, at points where the ground state's bands lie at or near their edges, and where its own levels pointed to a narrower gap. So a place that symmetry doesn't fix is usually taken from those bands, and is only rough.", "The change that spin–orbit coupling makes to the gap is from HSE06 made self-consistent with it.", "Coordinates of k are in the reciprocal axes of the conventional cell.", "The remaining notes are on the crystal's structure and ground state.", "r²SCAN+rVV10 puts Cu's and Ag's filled d levels too high, so such a compound's gap is typically 0.6 to 1.1 eV too narrow, and can close."], "caution": "Some of these results are doubtful; see the notes after them.", "values": {"band_gap_eV": 0.3, "gap_type": "indirect", "valence_top_at": "near k = (0, 0.04, 0)", "conduction_bottom_at": "zone-boundary point k = (1, 0, −0.5)", "least_direct_gap_eV": 0.35, "least_direct_gap_at": "Γ", "band_gap_with_spin_orbit_eV": 0.14, "least_direct_gap_with_spin_orbit_eV": 0.19}, "structure": {"cell": {"a": 8.655, "b": 8.669, "c": 7.407, "beta": 125.39}, "sites": [["Cu", "4b", 0, 0.2369, 0], ["Hg", "2a", 0.4895, 0, 0.4827], ["Sn", "2a", 0.0054, 0, 0.4811], ["Te", "2a", 0.6091, 0, 0.2001], ["Te", "4b", 0.1389, 0.2472, 0.775], ["Se", "2a", 0.1045, 0, 0.2092]], "relaxed_in": "r²SCAN+rVV10", "starting_structure": "a calculated one from the Open Quantum Materials Database"}, "ground_state": {"method": "r²SCAN+rVV10", "program": "dft", "energy_above_hull_meV_per_atom": 16, "band_gap_eV": 0.0, "band_gap_with_spin_orbit_eV": 0.0, "magnetic_order": "none"}, "notes_on_the_results": {"notes": ["In so narrow a gap the coupling may have inverted the bands, which this calculation doesn't check."]}, "run_times": {"this_property": ["HSE06 single point with band energies, 9 runs (8 atoms): from 31 s (32 k-points, bands at 5 k-points) to 52 s (75 k-points, bands at 5 k-points) on 16 vCPUs (AMD EPYC), summing to 5.9 min.", "HSE06 single point, 3 runs (8 atoms): from 50 s (32 k-points) to 1.7 min (75 k-points) on 16 vCPUs (AMD EPYC), summing to 3.6 min.", "HSE06+SOC single point with band energies, 3 runs (8 atoms, 45 k-points): from 3.1 min (bands at 4 k-points) to 5.8 min (bands at 5 k-points) on 32 vCPUs (AMD EPYC), summing to 14 min.", "Together these used 10 vCPU-hours."]}}